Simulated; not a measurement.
{"formula": "Ag2PdP2O7", "space_group": "C2/c", "property": "infrared spectrum", "method": {"name": "r²SCAN, from the harmonic vibrations at Γ and the Born charges", "program": "dft", "known_error": "In our tests of r²SCAN on 200 measured infrared and Raman lines of 41 crystals, half of the frequencies were within 1.6% and nine in ten within 7%, soft ones worst, but no intensity was compared with a measurement."}, "notes": ["By symmetry, the optical modes are 16Ag + 17Bg, seen in Raman spectra alone; and 18Au + 18Bu, seen in infrared spectra alone.", "Only a few kinds of bond are examined in naming a mode's motion, so it may also stretch others.", "The lines are at their harmonic, transverse frequencies. Stability away from Γ wasn't calculated. Intensities are areas, averaged over directions and for a mole of the formula as it's written. A relative one has the largest as 100, and is null where symmetry forbids the line. Brackets give the direction of the field that is absorbed. Only the main shares of the kinetic energy are given.", "The remaining notes are on the crystal's structure and ground state.", "r²SCAN puts Cu's and Ag's filled d levels too high, so such a compound's gap is typically 0.8 to 1.5 eV too narrow, and can close."], "caution": "Some of these results are doubtful; see the notes after them.", "values": {"infrared_active_lines": 36, "strongest_line_cm-1": 999, "its_intensity_km_per_mol": 2493, "total_intensity_km_per_mol": 7509, "highest_polar_longitudinal_frequency_cm-1": 1183, "lines": [{"frequency_cm-1": 19, "symmetry": "Ag", "relative_intensity": null, "raman_active": true, "kinetic_energy": "Ag 98%"}, {"frequency_cm-1": 38, "symmetry": "Au (∥ b)", "relative_intensity": 1, "raman_active": false, "kinetic_energy": "Ag 67%"}, {"frequency_cm-1": 46, "symmetry": "Bg", "relative_intensity": null, "raman_active": true, "kinetic_energy": "O 64%, Ag 26%"}, {"frequency_cm-1": 55, "symmetry": "Bg", "relative_intensity": null, "raman_active": true, "kinetic_energy": "O 52%, Ag 26%, P 22%"}, {"frequency_cm-1": 57, "symmetry": "Ag", "relative_intensity": null, "raman_active": true, "kinetic_energy": "Ag 63%, O 33%"}, {"frequency_cm-1": 59, "symmetry": "Bu (⊥ b)", "relative_intensity": 0, "raman_active": false, "kinetic_energy": "Pd 52%, O 32%, Ag 15%"}, {"frequency_cm-1": 64, "symmetry": "Au (∥ b)", "relative_intensity": 0, "raman_active": false, "kinetic_energy": "Ag 84%"}, {"frequency_cm-1": 82, "symmetry": "Bg", "relative_intensity": null, "raman_active": true, "kinetic_energy": "Ag 50%, O 49%"}, {"frequency_cm-1": 91, "symmetry": "Au (∥ b)", "relative_intensity": 0, "raman_active": false, "kinetic_energy": "Ag 72%, Pd 22%"}, {"frequency_cm-1": 92, "symmetry": "Ag", "relative_intensity": null, "raman_active": true, "kinetic_energy": "Ag 76%, O 19%"}, {"frequency_cm-1": 95, "symmetry": "Bu (⊥ b)", "relative_intensity": 1, "raman_active": false, "kinetic_energy": "Ag 56%, O 32%"}, {"frequency_cm-1": 102, "symmetry": "Bg", "relative_intensity": null, "raman_active": true, "kinetic_energy": "Ag 89%"}, {"frequency_cm-1": 109, "symmetry": "Bu (⊥ b)", "relative_intensity": 0, "raman_active": false, "kinetic_energy": "Ag 52%, O 33%"}, {"frequency_cm-1": 110, "symmetry": "Bg", "relative_intensity": null, "raman_active": true, "kinetic_energy": "Ag 85%"}, {"frequency_cm-1": 111, "symmetry": "Ag", "relative_intensity": null, "raman_active": true, "kinetic_energy": "O 50%, Ag 41%"}, {"frequency_cm-1": 124, "symmetry": "Bu (⊥ b)", "relative_intensity": 0, "raman_active": false, "kinetic_energy": "Ag 32%, O 32%, Pd 26%"}, {"frequency_cm-1": 133, "symmetry": "Au (∥ b)", "relative_intensity": 0, "raman_active": false, "kinetic_energy": "Pd 73%, O 17%"}, {"frequency_cm-1": 137, "symmetry": "Au (∥ b)", "relative_intensity": 0, "raman_active": false, "kinetic_energy": "Pd 48%, O 31%"}, {"frequency_cm-1": 155, "symmetry": "Bu (⊥ b)", "relative_intensity": 2, "raman_active": false, "kinetic_energy": "Ag 51%, Pd 32%"}, {"frequency_cm-1": 159, "symmetry": "Ag", "relative_intensity": null, "raman_active": true, "kinetic_energy": "O 57%, P 25%, Ag 17%", "motion": "shifts P₂O₇ groups"}, {"frequency_cm-1": 164, "symmetry": "Au (∥ b)", "relative_intensity": 0, "raman_active": false, "kinetic_energy": "O 71%, Pd 15%", "motion": "bends P₂O₇ groups"}, {"frequency_cm-1": 180, "symmetry": "Bu (⊥ b)", "relative_intensity": 0, "raman_active": false, "kinetic_energy": "O 62%, Pd 36%"}, {"frequency_cm-1": 190, "symmetry": "Bg", "relative_intensity": null, "raman_active": true, "kinetic_energy": "O 64%, P 20%, Ag 15%"}, {"frequency_cm-1": 213, "symmetry": "Au (∥ b)", "relative_intensity": 0, "raman_active": false, "kinetic_energy": "O 68%, Pd 18%", "motion": "bends P₂O₇ groups"}, {"frequency_cm-1": 227, "symmetry": "Bu (⊥ b)", "relative_intensity": 2, "raman_active": false, "kinetic_energy": "O 56%, Pd 35%"}, {"frequency_cm-1": 240, "symmetry": "Ag", "relative_intensity": null, "raman_active": true, "kinetic_energy": "O 95%", "motion": "bends P₂O₇ groups"}, {"frequency_cm-1": 254, "symmetry": "Au (∥ b)", "relative_intensity": 3, "raman_active": false, "kinetic_energy": "O 65%, Pd 33%", "motion": "bends P₂O₇ groups"}, {"frequency_cm-1": 262, "symmetry": "Ag", "relative_intensity": null, "raman_active": true, "kinetic_energy": "O 84%", "motion": "bends P₂O₇ groups"}, {"frequency_cm-1": 276, "symmetry": "Bg", "relative_intensity": null, "raman_active": true, "kinetic_energy": "O 76%, P 22%", "motion": "bends P₂O₇ groups"}, {"frequency_cm-1": 284, "symmetry": "Bg", "relative_intensity": null, "raman_active": true, "kinetic_energy": "O 77%, P 20%"}, {"frequency_cm-1": 301, "symmetry": "Bg", "relative_intensity": null, "raman_active": true, "kinetic_energy": "O 93%", "motion": "bends P₂O₇ groups"}, {"frequency_cm-1": 302, "symmetry": "Bu (⊥ b)", "relative_intensity": 1, "raman_active": false, "kinetic_energy": "O 76%, P 16%", "motion": "bends P₂O₇ groups"}, {"frequency_cm-1": 310, "symmetry": "Au (∥ b)", "relative_intensity": 0, "raman_active": false, "kinetic_energy": "O 68%, P 17%"}, {"frequency_cm-1": 324, "symmetry": "Bu (⊥ b)", "relative_intensity": 4, "raman_active": false, "kinetic_energy": "O 50%, Pd 26%, P 23%"}, {"frequency_cm-1": 334, "symmetry": "Bu (⊥ b)", "relative_intensity": 6, "raman_active": false, "kinetic_energy": "O 75%, Pd 17%", "motion": "bends P₂O₇ groups"}, {"frequency_cm-1": 371, "symmetry": "Ag", "relative_intensity": null, "raman_active": true, "kinetic_energy": "O 82%, P 18%", "motion": "bends P₂O₇ groups"}, {"frequency_cm-1": 381, "symmetry": "Au (∥ b)", "relative_intensity": 4, "raman_active": false, "kinetic_energy": "O 64%, P 19%, Pd 17%", "motion": "bends P₂O₇ groups"}, {"frequency_cm-1": 394, "symmetry": "Ag", "relative_intensity": null, "raman_active": true, "kinetic_energy": "O 89%", "motion": "bends P₂O₇ groups"}, {"frequency_cm-1": 418, "symmetry": "Ag", "relative_intensity": null, "raman_active": true, "kinetic_energy": "O 73%, P 26%", "motion": "bends P₂O₇ groups"}, {"frequency_cm-1": 421, "symmetry": "Au (∥ b)", "relative_intensity": 0, "raman_active": false, "kinetic_energy": "O 78%, P 18%", "motion": "bends P₂O₇ groups"}, {"frequency_cm-1": 445, "symmetry": "Au (∥ b)", "relative_intensity": 0, "raman_active": false, "kinetic_energy": "O 76%, P 16%", "motion": "bends P₂O₇ groups"}, {"frequency_cm-1": 464, "symmetry": "Bg", "relative_intensity": null, "raman_active": true, "kinetic_energy": "O 60%, P 40%", "motion": "bends P₂O₇ groups"}, {"frequency_cm-1": 468, "symmetry": "Bu (⊥ b)", "relative_intensity": 3, "raman_active": false, "kinetic_energy": "O 57%, P 42%", "motion": "bends P₂O₇ groups"}, {"frequency_cm-1": 511, "symmetry": "Bu (⊥ b)", "relative_intensity": 3, "raman_active": false, "kinetic_energy": "O 95%", "motion": "bends P₂O₇ groups"}, {"frequency_cm-1": 519, "symmetry": "Bg", "relative_intensity": null, "raman_active": true, "kinetic_energy": "O 98%", "motion": "bends P₂O₇ groups"}, {"frequency_cm-1": 546, "symmetry": "Ag", "relative_intensity": null, "raman_active": true, "kinetic_energy": "O 74%, P 26%", "motion": "bends P₂O₇ groups"}, {"frequency_cm-1": 558, "symmetry": "Bg", "relative_intensity": null, "raman_active": true, "kinetic_energy": "O 77%, P 23%", "motion": "bends P₂O₇ groups"}, {"frequency_cm-1": 576, "symmetry": "Bg", "relative_intensity": null, "raman_active": true, "kinetic_energy": "O 73%, P 27%", "motion": "bends P₂O₇ groups"}, {"frequency_cm-1": 580, "symmetry": "Bu (⊥ b)", "relative_intensity": 10, "raman_active": false, "kinetic_energy": "O 68%, P 25%", "motion": "bends P₂O₇ groups"}, {"frequency_cm-1": 594, "symmetry": "Bu (⊥ b)", "relative_intensity": 20, "raman_active": false, "kinetic_energy": "O 76%", "motion": "bends P₂O₇ groups"}, {"frequency_cm-1": 610, "symmetry": "Au (∥ b)", "relative_intensity": 0, "raman_active": false, "kinetic_energy": "O 76%, P 15%", "motion": "bends P₂O₇ groups"}, {"frequency_cm-1": 622, "symmetry": "Au (∥ b)", "relative_intensity": 3, "raman_active": false, "kinetic_energy": "O 87%", "motion": "bends P₂O₇ groups"}, {"frequency_cm-1": 623, "symmetry": "Ag", "relative_intensity": null, "raman_active": true, "kinetic_energy": "O 91%", "motion": "bends P₂O₇ groups"}, {"frequency_cm-1": 743, "symmetry": "Au (∥ b)", "relative_intensity": 4, "raman_active": false, "kinetic_energy": "O 51%, P 48%", "motion": "stretches P–O symmetrically"}, {"frequency_cm-1": 748, "symmetry": "Ag", "relative_intensity": null, "raman_active": true, "kinetic_energy": "O 51%, P 49%", "motion": "stretches P–O symmetrically"}, {"frequency_cm-1": 898, "symmetry": "Bu (⊥ b)", "relative_intensity": 14, "raman_active": false, "kinetic_energy": "O 81%, P 19%", "motion": "stretches P–O"}, {"frequency_cm-1": 904, "symmetry": "Bg", "relative_intensity": null, "raman_active": true, "kinetic_energy": "O 79%, P 21%", "motion": "stretches P–O antisymmetrically"}, {"frequency_cm-1": 973, "symmetry": "Bg", "relative_intensity": null, "raman_active": true, "kinetic_energy": "O 97%", "motion": "stretches P–O"}, {"frequency_cm-1": 974, "symmetry": "Bu (⊥ b)", "relative_intensity": 12, "raman_active": false, "kinetic_energy": "O 96%", "motion": "stretches P–O"}, {"frequency_cm-1": 999, "symmetry": "Bu (⊥ b)", "relative_intensity": 100, "raman_active": false, "kinetic_energy": "O 61%, P 39%", "motion": "stretches P–O antisymmetrically"}, {"frequency_cm-1": 999, "symmetry": "Au (∥ b)", "relative_intensity": 35, "raman_active": false, "kinetic_energy": "O 77%, P 23%", "motion": "stretches P–O"}, {"frequency_cm-1": 1015, "symmetry": "Au (∥ b)", "relative_intensity": 0, "raman_active": false, "kinetic_energy": "O 60%, P 40%", "motion": "stretches P–O antisymmetrically"}, {"frequency_cm-1": 1017, "symmetry": "Ag", "relative_intensity": null, "raman_active": true, "kinetic_energy": "O 77%, P 23%", "motion": "stretches P–O"}, {"frequency_cm-1": 1018, "symmetry": "Ag", "relative_intensity": null, "raman_active": true, "kinetic_energy": "O 63%, P 37%", "motion": "stretches P–O antisymmetrically"}, {"frequency_cm-1": 1100, "symmetry": "Bg", "relative_intensity": null, "raman_active": true, "kinetic_energy": "O 60%, P 40%", "motion": "stretches P–O antisymmetrically"}, {"frequency_cm-1": 1128, "symmetry": "Bu (⊥ b)", "relative_intensity": 35, "raman_active": false, "kinetic_energy": "O 60%, P 40%", "motion": "stretches P–O antisymmetrically"}, {"frequency_cm-1": 1145, "symmetry": "Au (∥ b)", "relative_intensity": 34, "raman_active": false, "kinetic_energy": "O 59%, P 41%", "motion": "stretches P–O antisymmetrically"}, {"frequency_cm-1": 1145, "symmetry": "Bg", "relative_intensity": null, "raman_active": true, "kinetic_energy": "O 60%, P 40%", "motion": "stretches P–O antisymmetrically"}, {"frequency_cm-1": 1163, "symmetry": "Ag", "relative_intensity": null, "raman_active": true, "kinetic_energy": "O 59%, P 41%", "motion": "stretches P–O antisymmetrically"}]}, "structure": {"cell": {"a": 16.272, "b": 5.554, "c": 8.56, "beta": 120.67}, "sites": [["Ag", "8f", 0.2435, 0.2056, 0.291], ["Pd", "4a", 0, 0, 0], ["P", "8f", 0.1023, 0.3429, 0.849], ["O", "4e", 0, 0.5245, 0.25], ["O", "8f", 0.1061, 0.1908, 0.003], ["O", "8f", 0.1068, 0.1918, 0.7028], ["O", "8f", 0.1792, 0.4692, 0.424]], "relaxed_in": "r²SCAN", "starting_structure": "a measured one from the Crystallography Open Database"}, "ground_state": {"method": "r²SCAN", "program": "dft", "energy_above_hull_meV_per_atom": 0, "magnetic_order": "none"}, "notes_on_the_results": {"notes": ["The Born charges, as means over directions and each element's atoms, are 1.39 for Ag, 1.60 for Pd, 3.73 for P and −1.69 for O. A line's dipole needn't follow from the mean Born charges, since their principal values run from 0.29 to 2.73 for Pd, from 3.06 to 4.48 for P and from −2.96 to −0.71 for O.", "The lowest vibration at Γ, at 19 cm⁻¹, is too near zero to tell whether the crystal would distort."]}, "run_times": {"this_property": ["r²SCAN DFPT Γ-point phonons, permittivity and Born charges with their ground state (24 atoms, 50 k-points, further k-points of its own for the field's response): 2.0 min on 16 vCPUs (AMD EPYC).", "r²SCAN DFPT Γ-point phonons with their ground state (24 atoms, 200 k-points): 3.6 min on 16 vCPUs (AMD EPYC).", "Together these used 90 vCPU-minutes."]}}